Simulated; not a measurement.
{"formula": "Ba2La2CoTe2O12", "space_group": "R-3", "property": "altermagnetism and spin splitting", "method": {"name": "r²SCAN+U (U = 2.3 eV on Co)", "program": "dft", "known_error": "Its classing of a given order agreed with a second analysis for all 137 antiferromagnets in our tests, so it is as sure as the calculated order and structure."}, "notes": ["These values belong to the calculated collinear order, which may well not be the real one, and another order would have others.", "The values leave out spin–orbit coupling.", "The remaining notes are on the crystal's structure and ground state.", "In our tests on oxides, the gap in r²SCAN with a U missed measured ones by 0.5 eV on average, and was about as often too wide as too narrow.", "r²SCAN+U can choose the wrong magnetic order, or give one to a crystal that really has none."], "values": {"is_altermagnet": false, "largest_spin_moment_within_a_sphere_μB": 2.62}, "measured": ["Measured: ordered moment 0.63 μB (for Co, 1.6 K, powder neutron diffraction)."], "structure": {"cell": {"a": 5.721, "c": 27.725}, "sites": [["Ba", "6c", 0, 0, 0.1367], ["La", "6c", 0, 0, 0.2894], ["Co", "3a", 0, 0, 0], ["Te", "6c", 0, 0, 0.4147], ["O", "18f", -0.0042, 0.4576, 0.8846], ["O", "18f", 0.0289, 0.5768, 0.2958]], "relaxed_in": "r²SCAN+U (U = 2.3 eV on Co)", "starting_structure": "a calculated one from the Open Quantum Materials Database"}, "ground_state": {"method": "r²SCAN+U", "program": "dft", "energy_above_hull_meV_per_atom": 0, "magnetic_order": "antiferromagnetic"}, "notes_on_the_results": {"notes": ["In the calculated order, spins are opposed in 2/3 of the Co–Co pairs at 5.72 Å. The real crystal's pattern can be another.", "It isn't an altermagnet, since a translation takes one spin's atoms to the other's, which makes the two spins' bands the same at every k-point. None of the orders that were searched is one."]}}